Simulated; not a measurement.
{"formula": "Cd3ZnO4", "space_group": "Pmn2_1", "property": "point defect", "of": {"defect": "Pm on Cd's site", "site": ["Cd", "2a", 0, 0.1581, 0]}, "method": {"name": "HSE06 supercell at one k-point, with the atoms held where r²SCAN left them after a search in PBEsol, and corrected for its size, with the 4f electrons of Pm held in the core, as many as Pm³⁺ has", "program": "VASP 6.6.1, with our DFT code for the band gap and the permittivities, and pydefect 0.10.1 for the correction", "known_error": "This sort of defect wasn't checked systematically, but donors' levels deeper than 0.1 eV were 0.3 eV from measured ones on average, and anion vacancies' 0.5 eV; any level at which the 4f shell of Pm gains or loses an electron is missing, and so is any charge that needs one."}, "notes": ["Only the nearest neighbours are listed, so longer bonds may be left out.", "A shallow level's depth isn't the hybrid's own, since the model takes its mass and permittivity from the study in r²SCAN.", "The remaining notes are on the crystal's structure and ground state.", "The gap of an oxide of Zn, Cd, In or tetravalent Sn in r²SCAN is often half the real one."], "caution": "Some of these results are doubtful; see the notes after them.", "structure": {"cell": {"a": 7.052, "b": 6.117, "c": 5.57}, "sites": [["Cd", "2a", 0, 0.1581, 0], ["Cd", "4b", 0.2477, 0.3307, 0.498], ["Zn", "2a", 0, 0.8292, 0.4963], ["O", "2a", 0, 0.1361, 0.6028], ["O", "2a", 0, 0.8259, 0.1433], ["O", "4b", 0.233, 0.6771, 0.6003]], "relaxed_in": "r²SCAN", "starting_structure": "a calculated one from the Alexandria database"}, "values": {"host_band_gap_eV": 1.3, "stable_charges": [1, 0], "further_charges_may_be_stable": true, "transition_levels": [{"charges": "+1/0", "above_valence_band_eV": 1.29, "below_conduction_band_eV": 0.01, "kind": "shallow donor"}]}, "ground_state": {"method": "r²SCAN", "program": "our DFT code", "energy_above_hull_meV_per_atom": 62, "magnetic_order": "none"}, "notes_on_the_results": {"notes": ["Charges from +1 to −1 were calculated, in a supercell of 64 atoms whose images lie 10.9 Å apart. There, at one mean-value k-point, away from Γ, VASP relaxed eleven defect structures with PBEsol, and then, with r²SCAN, the best at each charge that the defect held. A relaxation stops, often at its first step in the second functional, once it is predicted to gain under 4 meV more in the first or 8 meV in the second, and that gain is counted. One that runs out of steps may have up to 50 meV left. The size correction (after Kumagai and Oba) uses a static permittivity of 10.8 to 11.8 by axis, from our DFT code's perturbation theory with r²SCAN. That functional gives this crystal a direct gap of only 0.27 eV, so the permittivity is a rough one, from a coarse k-mesh that avoids the points of high symmetry. Of two sites it is on the one that is lowest at a charge of +1, by 0.05 eV in PBEsol. Its other charges were started only there, and on another site its levels may differ.", "VASP then ran HSE06 on two of the defect's structures and on the perfect cell, with the atoms held. Those are the states that were stable in r²SCAN or might become so, and the hybrid hasn't tested any other charge. The valence-band top is the perfect cell's highest level, moved by r²SCAN's step from its k-point to the true top, and the gap of 1.3 eV is HSE06's by our DFT code.", "As the Fermi level rises through the gap, the defect's charge goes from +1 to 0. (+1/0) is shallow: no deeper state of its electron was found, and a hydrogen-like model with a calculated band mass of 0.11 free-electron masses binds it by roughly 0.012 eV. No negative state was found to be stable in the gap.", "Counting from the valence-band top, the study from r²SCAN's energies, in the same gap, has (+1/0) shallow, about 0.012 eV from the conduction-band bottom by a hydrogen-like model.", "At a charge of +1, it has 4 O at 2.21 to 2.25 Å, where Cd had 4 O at 2.18 to 2.22 Å.", "In HSE06 some of the charge is in a band at a charge of 0, so that state is left out.", "The 4f electrons of Pm are held in the core, so any band edge, level or trapping that they would bring is left out. At a charge of −1 the extra electrons spread widely from each of the search's usual starting structures that settled in PBEsol, whose conduction band lies too low. So four distorted starting structures were relaxed again at a k-point where that band lies 0.90 eV higher. None gave a settled structure with those electrons localised in the gap. A DX centre isn't ruled out.", "These further numbers aren't settled. A state at a charge of 0 isn't counted, since some of the charge is in a band. If it is counted, then by HSE06's own states, at +1 and 0, (+1/0) lies 0.68 eV inside the conduction band. The energy of so spread an electron depends on the cell. At its one k-point, the perfect crystal's lowest empty level lies 0.97 eV above the conduction-band bottom, and the electron gains up to 0.14 eV by exchange with itself."]}, "run_times": {"this_property": ["Our DFT code, r²SCAN single point (16 atoms, 48 k-points): 9 s on 4 vCPUs (AMD EPYC 9R45).", "Our DFT code, HSE06 single point (16 atoms, 64 k-points): 3.6 min on 16 vCPUs (AMD EPYC 7R43).", "Our DFT code, r²SCAN single point with band energies (16 atoms, 72 k-points, bands at 4 k-points): 23 s on 4 vCPUs (Intel Xeon 6975P-C).", "Our DFT code, r²SCAN DFPT permittivity and Born charges with their ground state (16 atoms, 36 k-points): 8.4 min on 4 vCPUs (AMD EPYC 9R45).", "Our DFT code, r²SCAN DFPT Γ-point phonons with their ground state (16 atoms, 36 k-points): 23 min on 16 vCPUs (AMD EPYC).", "pydefect, finite-size charge corrections, 11 runs: 2 to 3 s each on 4 vCPUs (AMD EPYC), summing to 28 s.", "Its runs, timed or not, include those on the perfect crystal, and the semilocal search for the defect's structures."]}}